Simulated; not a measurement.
{"formula": "YScZn2", "space_group": "P4/mmm", "property": "plasma frequency and Fermi velocity", "method": {"name": "r²SCAN", "program": "The DFT code and BoltzTraP2 26.3.1", "known_error": "In our tests on 28 metals, its plasma frequencies missed the measured ones by 13% in the median and were mostly too high, most of all in the magnets Fe and FeSn, at 1.7 and 2.6 times the measured."}, "notes": ["BoltzTraP2 interpolated the bands from 550 irreducible k-points. The sums over the Fermi surface are at 300 K, without spin–orbit coupling. The plasma frequency is Drude's, unscreened. All electrons are taken to have one mean free path λ, which isn't calculated. Correlations that make electrons heavier are left out."], "structure": {"cell": {"a": 3.444, "c": 6.903}, "sites": [["Y", "1a", 0, 0, 0], ["Sc", "1b", 0, 0, 0.5], ["Zn", "2h", 0.5, 0.5, 0.2791]], "relaxed_in": "r²SCAN", "starting_structure": "a calculated one from the Alexandria database"}, "values": {"plasma_frequency_eV": 3.85, "rms_fermi_velocity_1e5_m_per_s": 3.84, "resistivity_times_mean_free_path_1e-16_ohm_m2": 14.2, "lowest_plasma_frequency_eV": 2.66, "highest_plasma_frequency_eV": 4.33, "resistivity_times_mean_free_path_along_best_axis_1e-16_ohm_m2": 11.8, "resistivity_times_mean_free_path_along_worst_axis_1e-16_ohm_m2": 24.3}, "ground_state": {"method": "r²SCAN", "program": "dft", "energy_above_hull_meV_per_atom": 4, "magnetic_order": "none"}, "notes_on_the_results": {"notes": ["The plasma frequency is 4.33 eV in the ab plane and 2.66 along c, with a root mean square of 3.85. On their own k-mesh, these sums have 0.79 states per eV and atom at the Fermi level.", "The resistivity times λ is 11.8 × 10⁻¹⁶ Ω m² in the ab plane and 24.3 along c, with a harmonic mean of 14.2."]}, "run_times": {"this_property": ["r²SCAN single point with band energies, 5 runs (4 atoms, 512 k-points): from 9 s to 20 s (both of those: bands at 320 k-points) on 4 vCPUs (AMD EPYC), summing to 64 s.", "BoltzTraP2, band interpolation and Boltzmann transport, 3 runs (4 atoms): from 4 s (4 bands, 105 irreducible k-points) to 10 s (6 bands, 550 irreducible k-points) on 4 vCPUs (AMD EPYC), summing to 20 s.", "Together these used 5.6 vCPU-minutes."]}}